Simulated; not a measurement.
{"formula": "CaAu2F12", "space_group": "C2", "property": "Mössbauer parameters", "of": {"nucleus": "197Au"}, "method": {"name": "r²SCAN+rVV10", "program": "dft", "known_error": "Those of linear gold(I) were 11 to 38% too small, and those of square-planar gold(III) up to 1.9 mm/s off, most of all where the measured one is near zero."}, "notes": ["Spin–orbit coupling is left out, which can move the gradients at and beside Au. In our tests it moved some heavy elements' by next to nothing, and Bi's in Bi₂Se₃ by over half.", "The remaining notes are on the crystal's structure and ground state.", "In our tests on compounds of Rh, Ir, Pd, Pt or Au with oxygen or a halogen, the gap in r²SCAN+rVV10 was typically 30 to 50% narrower than HSE06's, which may itself be too wide."], "structure": {"cell": {"a": 5.104, "b": 8.717, "c": 9.591, "beta": 100.35}, "sites": [["Ca", "2a", 0, 0, 0], ["Au", "4c", 0.0849, 0.6629, 0.2642], ["F", "4c", 0.0921, 0.5033, 0.8614], ["F", "4c", 0.1221, 0.8126, 0.8616], ["F", "4c", 0.146, 0.1734, 0.8567], ["F", "4c", 0.1865, 0.6542, 0.6277], ["F", "4c", 0.2171, 0.0135, 0.6218], ["F", "4c", 0.2414, 0.32, 0.6213]], "relaxed_in": "r²SCAN+rVV10", "starting_structure": "a guess, made by putting other elements into another crystal's structure, and relaxing or resizing it with learned potentials"}, "values": {"sites": {"Au": {"isomer_shift_mm_per_s": null, "quadrupole_splitting_mm_per_s": -0.38, "Vzz_1e21_V_per_m2": -3.55, "asymmetry": 0.09, "Vzz_axis": "at 54° to its shortest bond (to F)"}}}, "ground_state": {"method": "r²SCAN+rVV10", "program": "dft", "energy_above_hull_meV_per_atom": 0, "magnetic_order": "none"}, "notes_on_the_results": {"notes": ["The parameters are for atoms at rest. Velocities are for the γ ray of 77.3 keV. The splitting has the sign of eQVzz, for the ground level's tabulated quadrupole moment Q of +547 mb (Stone, IAEA, INDC(NDS)-0833, 2021).", "At Au the isomer shift comes out as +0.59 mm/s.", "By Löwdin's projections in the DFT code, Au's d orbitals hold 8.23 electrons, and dxy + dx²−y² − (dxz + dyz)/2 − dz² is 0.00, with z along the axis of Vzz. These counts move charge from anions to cations, so they compare only between sites with like neighbours, and to about 0.03 electron. A positive imbalance makes Vzz more positive, but uneven p orbitals, which aren't counted, often outweigh it.", "The isomer shift is against a source in Pt, from the density at the nucleus by a straight line that is fitted to the measured shifts of 12 sites. It misses those by nearly a fifth of their range, so the shift isn't given as a value.", "The remaining notes are on the crystal's structure and ground state.", "The crystal's relaxation began in space group P1 with 15 atoms in the primitive cell, and ended within 0.03 Å of the higher symmetry of space group C2.", "An estimate puts this formula's other structure higher. It rests on a stored DFT result in the DFT code's r²SCAN, shifted by a fit to the scale of the DFT code's r²SCAN+rVV10. Only the shift depends on a structure that a learned potential relaxed."]}, "run_times": {"this_property": ["r²SCAN+rVV10 single point with electric field gradients (15 atoms, 224 k-points): 1.7 min on 4 vCPUs (Intel Xeon).", "r²SCAN+rVV10 single point (15 atoms, 224 k-points): 44 s on 16 vCPUs (AMD EPYC).", "Together these used 18 vCPU-minutes."]}}